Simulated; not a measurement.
{"material": "amorphous Zn₅₅Sn₃₃W₁₂ oxide", "family": "amorphous oxide semiconductors", "design": {"base": "Zn", "second": "Sn", "second_percent": 33, "third": "W", "third_percent": 12, "fourth": null, "fourth_percent": 0}, "nominal_atomic_percent": {"O": 61.09, "Sn": 12.84, "W": 4.67, "Zn": 21.4}, "method": "The learned potential PET-MAD-S 1.6 cooled 6 melts of about 101 atoms (starting temperature 3200 to 3400 K) at 71 to 75 K/ps, with its pressure corrected to DFT's, to 45% of their starting temperature, and then to 300 K in a few ps. r²SCAN+rVV10 then relaxed each glass's atoms and volume at 0 K. Springs kept the hot anions from pairing. So fast a quench leaves more disorder than a real glass has, and the composition may really crystallise or unmix. VASP then calculated the cells in r²SCAN+rVV10 at one k-point, without spin. A cell counts as relaxed if no force is over 0.15 eV/Å. A learned potential proposes how the ions follow a strain or a field, and directions in which it slides are pinned. That can leave one cell's modulus a fifth too high. The moduli are Voigt's averages, an upper bound. Neighbours are counted within 1.32 times the cation's usual distance to its three nearest anions, and their means are over the cations. The mean bond length averages each kind of bond's median. The formation energy is from the elements' crystals and molecules, whose runs had their own cutoff and k-meshes, with no correction. The electrons' responses are plain r²SCAN's. ε∞ is from our DFT code, by perturbation theory on a 3×3×3 mesh, with the cells as VASP had relaxed them. The ions' part of κ is VASP's, with Born charges from a finite field at one k-point. The spectrum is VASP's, of independent electrons on a 3×3×3 mesh, with the empty bands raised by HSE06's shift. Tauc's line is fitted where α is 30,000 to 200,000 per cm, and no gap is given where it ends well below the cells' lowest transitions. The index is at 633 nm, from our DFT code's ε∞, with that spectrum's dispersion.", "check_against_measurements": {"summary": "Against measurements on dense films and bulk glasses of oxides and oxynitrides, this method's mean error, and its root-mean-square error in a change, were: density 1% low and 5% (45 cases); Young's modulus 18% low and 21% (29 cases); index 1% high and 3% (34 cases); dielectric constant κ 3% low and 37% (76 cases); Tauc gap 13% low and 23% (31 cases, and 1 with no value). Over amorphous materials of all sorts, they were 1% high and 2% for 50 bond lengths, and 1% high and 13% for 53 coordination numbers. No formation energy or thermal conductivity was compared. Those cases had ε∞ from VASP's finite field at one k-point, so the index and κ with our DFT code's ε∞ haven't been compared with measurements.", "properties": {"density": {"bar": "met", "least_change_taken_as_resolved": "12%"}, "Young's modulus": {"bar": "missed, with an error in a change of 21% (23% among films), against a bar of 11% and 64% for predicting no change", "least_change_taken_as_resolved": "26%"}, "refractive index": {"bar": "missed, with an error in a change of 4.1% among films, against a bar of 3.5% and 19% for predicting no change", "least_change_taken_as_resolved": "7%"}, "dielectric constant κ": {"bar": "missed, with an error in a change of 37% (45% among films), against a bar of 15% and 90% for predicting no change", "least_change_taken_as_resolved": "57%"}, "mean bond length": {"bar": "missed, with an error in a change of 2.7% among films, against a bar of 2% and 22% for predicting no change", "least_change_taken_as_resolved": "4%"}, "mean coordination number": {"bar": "missed, with an error in a change of 13% (15% among films), against a bar of 10% and 69% for predicting no change", "least_change_taken_as_resolved": "17%"}}}, "density_g_per_cm3": {"mean": 6.293, "standard_error": 0.076, "cells": 6}, "youngs_modulus_gpa": {"mean": 98.111, "standard_error": 3.987, "cells": 6}, "refractive_index": {"mean": 2.107, "standard_error": 0.011, "cells": 4}, "static_dielectric_constant": {"mean": 15.438, "standard_error": 0.643, "cells": 4}, "tauc_gap_ev": {"mean": 3.256, "standard_error": 0.019, "cells": 4}, "mean_coordination": {"mean": 5.013, "standard_error": 0.065, "cells": 6}, "mean_bond_length_angstrom": {"mean": 2.007, "standard_error": 0.005, "cells": 6}, "formation_energy_ev_per_atom": {"mean": -1.772, "standard_error": 0.006, "cells": 6}, "reuss_lower_bound_on_youngs_modulus_gpa": 85.686, "neighbours": {"O": {"Sn": {"number": 1.219, "median_distance_angstrom": 2.061}, "W": {"number": 0.405, "median_distance_angstrom": 1.856}, "Zn": {"number": 1.573, "median_distance_angstrom": 2.004}}, "Sn": {"O": {"number": 5.782, "median_distance_angstrom": 2.061}}, "W": {"O": {"number": 5.357, "median_distance_angstrom": 1.856}}, "Zn": {"O": {"number": 4.477, "median_distance_angstrom": 2.004}}}, "spectrum": {"note": "Near and below the gap it includes the defect states that so fast a quench leaves.", "photon_energy_ev": [2.3, 2.8, 3.3, 3.8, 4.3, 4.8, 5.3, 5.8, 6.3], "epsilon_2": [0.0, 0.0, 0.076, 0.365, 0.898, 1.734, 2.388, 2.851, 2.985]}, "notes_on_the_results": {"remarks": ["HSE06's highest filled and lowest empty levels at Γ, which may be a defect's, lie 3.00, 3.05, 2.90, 3.04 eV apart in the cells. It puts the six levels on each side of the gap 1.17 eV further apart, on average, than r²SCAN does.", "Tauc's line is fitted to the cells' mean r²SCAN spectrum of independent electrons, raised by that much, where α is 30,000 to 200,000 cm⁻¹. α first reaches 10,000 cm⁻¹ at 3.50 eV and 100,000 cm⁻¹ at 4.45 eV.", "The cells' own indices are 2.077, 2.119, 2.108, 2.125, and those cells' mean density is 6.399 g/cm³."]}, "run_times": ["r²SCAN response to a field in our DFT code, 4 runs (97 to 103 atoms): 29 to 32 s each on one H100."]}